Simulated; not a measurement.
{"formula": "CaLa2Ga3", "space_group": "P4/mmm", "property": "plasma frequency and Fermi velocity", "method": {"name": "r²SCAN", "program": "The DFT code and BoltzTraP2 26.3.1", "known_error": "In our tests on 28 metals, its plasma frequencies missed the measured ones by 13% in the median and were mostly too high, most of all in the magnets Fe and FeSn, at 1.7 and 2.6 times the measured."}, "notes": ["BoltzTraP2 interpolated the bands from 330 irreducible k-points. The sums over the Fermi surface are at 300 K, without spin–orbit coupling. The plasma frequency is Drude's, unscreened. All electrons are taken to have one mean free path λ, which isn't calculated. Correlations that make electrons heavier are left out."], "values": {"plasma_frequency_eV": 3.82, "rms_fermi_velocity_1e5_m_per_s": 4.23, "resistivity_times_mean_free_path_1e-16_ohm_m2": 17.6, "lowest_plasma_frequency_eV": 3.73, "highest_plasma_frequency_eV": 3.86, "resistivity_times_mean_free_path_along_best_axis_1e-16_ohm_m2": 17.2, "resistivity_times_mean_free_path_along_worst_axis_1e-16_ohm_m2": 18.6}, "structure": {"cell": {"a": 3.692, "c": 11.455}, "sites": [["Ca", "1a", 0, 0, 0], ["La", "2g", 0, 0, 0.3264], ["Ga", "1d", 0.5, 0.5, 0.5], ["Ga", "2h", 0.5, 0.5, 0.153]], "relaxed_in": "r²SCAN", "starting_structure": "a calculated one from the Alexandria database"}, "ground_state": {"method": "r²SCAN", "program": "dft", "energy_above_hull_meV_per_atom": 103, "magnetic_order": "none"}, "notes_on_the_results": {"notes": ["The plasma frequency is 3.86 eV in the ab plane and 3.73 along c, with a root mean square of 3.82. On their own k-mesh, these sums have 0.81 states per eV and atom at the Fermi level.", "The resistivity times λ is 17.2 × 10⁻¹⁶ Ω m² in the ab plane and 18.6 along c, with a harmonic mean of 17.6."]}, "run_times": {"this_property": ["r²SCAN single point with band energies, 2 runs (6 atoms, 288 k-points): 17 s (bands at 60 k-points) and 27 s (bands at 140 k-points) on 4 vCPUs (AMD EPYC).", "r²SCAN single point with band energies, 3 runs (6 atoms, 288 k-points): from 10 s (bands at 330 k-points) to 15 s (bands at 320 k-points) on 16 vCPUs (AMD EPYC), summing to 39 s.", "BoltzTraP2, band interpolation and Boltzmann transport, 3 runs (6 atoms, 7 bands): from 10 s (140 irreducible k-points) to 11 s (60 irreducible k-points) on 4 vCPUs (AMD EPYC), summing to 31 s.", "Together these used 15 vCPU-minutes."]}}